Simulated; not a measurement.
{"step": "CHNH2* → CNH2* + H*", "face": "tetragonal MoSi₂(112)", "about": "Part of a network of reactions for the thermal atomic layer deposition of MoSi2 on itself. The slab was cut from the crystal at rev-vdW-DF2's lattice (a = 3.215, c = 7.867 Å), and is 8.3 Å thick, with its lowest 57% of atoms held and Si outermost. In rev-vdW-DF2 it had the lowest surface energy of 19 endings of 9 low-index faces that aren't polar, each in its smallest cell, at chemical potentials midway between those of the film's equilibria with its two neighbouring solids. In rev-vdW-DF2's tests of this slab with Cl, CO and an adatom, a finer k-mesh than the energies' moved an energy of adsorption by up to 0.02 eV (1.8%), a wider cell (where the site was the same) by 0.03 eV (2.3%), and more held layers by 0.09 eV (7.4%), where the percentages are of those energies' mean size. Its outer atoms shift off their symmetric places, in patterns that lie within 0.02 eV a cell of one another. The film is taken to be this form of the crystal, though it may grow in another, or be amorphous.", "method": "Plane-wave PAW DFT in our DFT code. rev-vdW-DF2 made the structures and vibrations, from starts that learned potentials proposed, and r²SCAN+rVV10, optB88-vdW and RPBE are single points on those structures. optB88-vdW is close kin to rev-vdW-DF2, so their agreement shows little, and RPBE has no dispersion, so it binds large fragments too weakly. A star marks what is adsorbed. Each fragment is alone in its cell on a clean face, where a film that grows is crowded and rough. Energies are electronic, with no zero-point energy unless they say so. The slab is Mo24Si60, with its lowest 48 atoms held, in a cell of 1.24 nm² by 25 Å, with a dipole correction. Its k-mesh is 2×2 shifted for structures and 3×3 for energies, which are extrapolated from a Gaussian smearing of 0.2 eV. Each energy had a search for lower electronic states. rev-vdW-DF2's also tested for a magnet, and the other methods have spin only where it found one. Wavenumbers are with the slab held still, so by the reduced mass the stretch of a bond to one of its atoms is too low, by up to about half where that atom is much the lighter. Reactants and products are each at their lowest found, and apart, from runs that aren't among those timed here. Atoms count as bonded within 1.22 times the sum of their covalent radii plus 0.1 Å, and hollows of different stacking aren't told apart.", "search": "The learned potential PET-MAD began 18 scans and 40 guesses with the bonds half made, and refined the lowest, which it also tried at 24 other places. Another learned potential climbed from 32 copies of the lowest tops. DFT tried 4 of the lowest paths, and a lower one may exist. Moves between sites and conformers are taken to be faster than the step. One calculator jumped between all these structures, which is the likely cause of any warning on its trajectory's energy.", "known_errors": ["Against 15 barriers of small molecules on Ru, Rh, Ir and NiAl, derived from measurements (three are those of functionals that match molecular beams, one of them RPBE), the mean absolute error was 0.41 eV (46% of the mean size) in rev-vdW-DF2, 0.50 (55%) in r²SCAN+rVV10, 0.35 (39%) in optB88-vdW and 0.16 (18%) in RPBE. On average rev-vdW-DF2 put the 7 from the gas 0.56 eV (77%) too low, the 5 splittings on the surface 0.29 eV (31%) too low and the 3 recombinations 0.28 eV (22%) too high. In rev-vdW-DF2, 29 differences between them of over 0.2 eV (0.87 on average) were 58% off, and 86% had the right sign. So rev-vdW-DF2 missed our pass mark (0.2 eV and 25%, with differences under 50% off and 85% right in sign). RPBE met it. Trends between faces are barely tested. No measured case had a halogen, a precursor or a large ligand, or was on Mo or a silicide.", "A random 162 steps were searched again on PET-MAD alone, about three times as hard and from another seed. In rev-vdW-DF2 its top was over 0.1 eV lower (about 14% of a typical barrier) in 24, and that much higher in 11. Only 10 of the lower ones were converged saddles that lead to the products, and those were at most 0.5 eV lower.", "As a test of the program alone, VASP made r²SCAN+rVV10 single points on the same structures for 1099 steps of smaller fragments without spin. Its barriers differed from our DFT code's by a mean 0.004 eV (0.6% of their mean size), and by at most 0.03."], "outcome": "The top is a saddle that was converged on DFT's forces, with a negative curvature along its mode. DFT relaxations from its two sides gave the structures before and after it. Those could stop at 0.05 eV/Å, so either may be a shelf and no true minimum.", "top_above_the_reactants_eV": {"rev-vdW-DF2": 0.94, "r²SCAN+rVV10": 1.02, "optB88-vdW": 0.97, "RPBE": 0.96, "range": "0.08 eV, 8% of their mean size (0.08 eV without RPBE)"}, "reaction_energy_eV": {"rev-vdW-DF2": -0.16, "r²SCAN+rVV10": -0.22, "optB88-vdW": -0.19, "RPBE": -0.19, "range": "0.06 eV, 32% of their mean size (0.06 eV without RPBE)", "signs": "agree"}, "rates": {"about": "By transition-state theory, at kT/h over the highest in free energy of the top and the two sides, with no tunnelling, diffusion or count of equivalent paths. Where two fragments meet, a constant is per site, and is to be multiplied by both coverages. The adsorbate's atoms vibrate harmonically on a rigid slab, with imaginary modes and those under 50 cm⁻¹ raised to that, which understates the entropy of what is loosely bound.", "°C": [200, 300, 400], "forward": {"rev-vdW-DF2_zero_point_change_to_the_top_eV": -0.15, "rev-vdW-DF2_prefactor_over_the_top_at_300_°C_per_s": "1.3e+13", "log10_rate_constant_per_s": {"rev-vdW-DF2": [4.7, 6.2, 7.3], "r²SCAN+rVV10": [3.7, 5.5, 6.7], "optB88-vdW": [4.3, 5.9, 7.1], "RPBE": [4.4, 6.0, 7.1], "range": [1.0, 0.7, 0.6], "range_without_RPBE": [1.0, 0.7, 0.6]}}, "backward": {"rev-vdW-DF2_zero_point_change_to_the_top_eV": -0.05, "rev-vdW-DF2_prefactor_over_the_top_at_300_°C_per_s": "7.9e+12", "log10_rate_constant_per_s": {"rev-vdW-DF2": [1.7, 3.7, 5.1], "r²SCAN+rVV10": [0.1, 2.4, 4.0], "optB88-vdW": [1.0, 3.1, 4.6], "RPBE": [1.1, 3.2, 4.7], "range": [1.6, 1.3, 1.1], "range_without_RPBE": [1.6, 1.3, 1.1]}}}, "in_rev-vdW-DF2": {"apart": {"CHNH2*": "C to 2 Si", "CNH2*": "C to 1 Mo and 2 Si", "H*": "H to 1 Si"}, "along_the_path": {"before": {"eV_against_the_top_on_the_structures_mesh": -0.91, "parting_C1–H2_Å": 1.1, "bonded": "C to 2 Si"}, "top": {"eV_against_the_top_on_the_structures_mesh": 0.0, "parting_C1–H2_Å": 1.64, "bonded": "C to 1 Mo and 2 Si; H to 1 Mo"}, "after": {"eV_against_the_top_on_the_structures_mesh": -0.44, "parting_C1–H2_Å": 2.7, "bonded": "C to 1 Mo and 2 Si; H to 1 Mo and 1 Si"}}, "at_the_top": {"bonds_to_the_slab_Å": {"C1–Si(s)": [1.88, 1.91], "C1–Mo(s)": [2.5], "H2–Mo(s)": [1.76]}, "own_bonds_Å": {"C1–N3": 1.4, "N3–H4": 1.02, "N3–H5": 1.02}, "bader_charge_e": -1.4, "bader_charges_e": {"C1": -0.97, "H2": -0.15, "N3": -1.02, "H4": 0.37, "H5": 0.37}, "work_function_eV": {"clean": 4.58, "with_it": 4.21}, "d_band_centre_of_the_bonded_atoms_when_clean_eV": -0.28, "largest_move_of_a_slab_atom_Å": 0.5, "wavenumbers_cm-1": "771i 128 184 325 356 421 471 578 618 1166 1175 1591 1770 3386 3484", "structure_Å": "C1 0.00 0.00 0.77; H2 -0.36 -1.59 0.61; N3 -0.35 0.07 2.12; H4 -1.34 -0.02 2.35; H5 0.24 -0.44 2.78; Mo(s) -0.11 -1.60 -1.14; Si(s) -1.06 0.91 -0.49; Si(s) 1.78 -0.07 0.10"}}, "doubts": ["Some of these results are doubtful; see the notes after them."], "notes_on_the_results": {"doubts": ["CHNH2* moves distant atoms of the slab by up to 0.43 Å, so its energy may include a change of the face itself."]}, "run_times": ["a search for a fragment's poses with the learned potential PET-MAD (89 atoms): 178 s on 16 vCPUs (AMD EPYC).", "a search for a step's saddles with the learned potential PET-MAD (89 atoms): 1,101 s on 16 vCPUs (AMD EPYC).", "rev-vdW-DF2 search for a saddle and its ends in our DFT code, with the learned potential PET-MAD choosing the steps, 2 runs (89 atoms): 487 to 1,638 s each on 16 vCPUs (AMD EPYC).", "rev-vdW-DF2 relaxation of a slab in our DFT code (84 atoms): 23 s on 16 vCPUs (AMD EPYC).", "rev-vdW-DF2 single point on a slab in our DFT code, with a search for lower electronic states, 3 runs (84 to 89 atoms): 16 to 330 s each on 16 vCPUs (AMD EPYC).", "r²SCAN+rVV10 single point on a slab in our DFT code, with a search for lower electronic states, 2 runs (84 to 89 atoms): 92 to 168 s each on 16 vCPUs (AMD EPYC).", "optB88-vdW single point on a slab in our DFT code, with a search for lower electronic states, 2 runs (84 to 89 atoms): 29 to 56 s each on 16 vCPUs (AMD EPYC).", "RPBE single point on a slab in our DFT code, with a search for lower electronic states, 2 runs (84 to 89 atoms): 41 s each on 16 vCPUs (AMD EPYC).", "searches for saddles and their ends with a learned potential, and not DFT (89 atoms): 26 s on one shared H100.", "rev-vdW-DF2 force constants of an adsorbate by finite differences in our DFT code (89 atoms): 282 s on 16 vCPUs (AMD EPYC)."]}